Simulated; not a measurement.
{"formula": "V2Ni5Pt2", "space_group": "P-1", "property": "magnetic ground state among collinear orders", "method": {"name": "r²SCAN", "program": "dft", "known_error": "On metals of V to Ni other than oxides and halides in our tests, it told rightly whether a magnet has a net moment or is an antiferromagnet in 82 of 96, made strong magnets' net moments 14% too large on average, and gave moments to 13 of 22 that have no magnetic order. Its competing phases and elements may have used any of our builds. Put on one zero, their energies agreed within 0.13 meV per atom in nine of ten, but about one magnetic run in fifty ended in another state."}, "notes": ["The moments are spins alone, and a site's is that within a sphere whose radius is about 0.4 of its atom's shortest bond.", "A label such as Ni2 counts that element's sites, in the structure's order.", "The values with spin–orbit coupling rest on a further run, with no atom moved and the spins started along c. All the others leave it out.", "Plain r²SCAN's moments in the antiferromagnetic metals that we tested were about right where the measured ones are large, but 1 to 2 μB too high where those are about 2 μB or less. Plain r²SCAN also gives moments, small or large, to many metals that have no magnetic order."], "caution": "Some of these results are doubtful; see the notes after them.", "structure": {"cell": {"a": 4.414, "b": 4.486, "c": 5.782, "alpha": 83.41, "beta": 75.09, "gamma": 80.06}, "sites": [["V", "2i", 0.4331, 0.8817, 0.2345], ["Ni", "1a", 0, 0, 0], ["Ni", "2i", 0.0995, 0.226, 0.5639], ["Ni", "2i", 0.225, 0.4323, 0.106], ["Pt", "2i", 0.3298, 0.6791, 0.6758]], "relaxed_in": "r²SCAN", "starting_structure": "a calculated one from the Alexandria database"}, "values": {"magnetic_order": "antiferromagnetic", "kind_of_order_is_decided_in_this_method": false, "net_moment_μB_per_formula_unit": 0.0, "site_moments_μB": {"V": [0.28, -0.28], "Ni2": [0.08, -0.08], "Ni3": [0.27, -0.27]}, "with_spin_orbit": {"sizes_of_spin_moments_μB": {"V": 0.27, "Ni": {"from": 0.01, "to": 0.26}}}, "without_it_on_the_same_k_points": {"sizes_of_spin_moments_μB": {"V": 0.29, "Ni": {"from": 0.01, "to": 0.29}}}, "list_of_orders": [{"order": "the ground state's order (spins opposed in all of the V–V pairs at 3.58 Å)", "energy_meV_per_magnetic_atom": -0.7}, {"order": "parallel spins (0.1 μB on V)", "energy_meV_per_magnetic_atom": 0}, {"order": "no moments", "energy_meV_per_magnetic_atom": 0.6}]}, "ground_state": {"method": "r²SCAN", "program": "dft", "energy_above_hull_meV_per_atom": 93}, "notes_on_the_results": {"notes": ["By their coarse meshes of k-points, the list's energies can be several meV off.", "The magnetic order is undecided, since the lowest states are too close to rank with confidence. One of them has a net moment of 0.6 μB per formula unit, and the values are for another. Spins are parallel out to 2.75 Å, and opposed in all of the V–V pairs at 3.58 Å and in none of the Ni3–V pairs at 3.66 Å. DFT often gives a metal weak moments that the real one lacks, so this one's may not be real.", "This is the lowest state found from 17 collinear starts. The list's distances and energies, per magnetic atom, are from rougher runs with fewer k-points, on the structure relaxed from parallel spins. With the full k-points, and relaxed only where that promised a gain, this state lies 0.9 meV per magnetic atom below parallel spins. Relaxing this order promised next to no gain, so its structure is the one to which the parallel start relaxed. The atoms that count as magnetic here are all of the V and 2/5 of the Ni."]}}